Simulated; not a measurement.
{"formula": "MgIn8", "space_group": "I4/mmm", "property": "surface energy and work function", "of": {"face": "(1 0 0)", "termination": "3 In, with MgIn2 at 1.64 Å beneath it as cut"}, "method": {"name": "r²SCAN on a slab", "program": "dft", "known_error": "In our r²SCAN tests, work functions were 0.2 eV too low on average and up to 0.7 (37 faces of 16 crystals), and five elements' mean surface energies within 21% of measurement; compounds' are untested."}, "notes": ["The surface stress is rough: in our test on one face of a metal, it went from 0.8 to 1.9 N/m with the mesh and the thickness.", "The cut breaks 34.7 In–In (3.28 to 3.35 Å) and 4.3 Mg–In (3.27 Å) bonds per nm², for the two new faces together.", "The slab is bare and stoichiometric. A learned potential (PET-OMat) chose its cut and starting positions, from which r²SCAN relaxed it. A reconstruction may have been missed, and no other thickness was tried."], "structure": {"cell": {"a": 9.894, "c": 4.666}, "sites": [["Mg", "2a", 0, 0, 0], ["In", "8h", 0.3359, 0.3359, 0], ["In", "8i", 0.3305, 0, 0]], "relaxed_in": "r²SCAN", "starting_structure": "a calculated one from the Alexandria database", "slab": {"atoms": 27, "thickness_A": 14.8, "surface_cell": {"a": 4.67, "b": 9.89, "gamma": 90.0}}}, "values": {"surface_energy_J_per_m2": 0.42, "work_function_eV": 4.02, "tensile_surface_stress_averaged_over_directions_N_per_m": 1.0, "outer_atoms_move_out_from_slab_middle_A": {"In": -0.07}}, "ground_state": {"method": "r²SCAN", "program": "dft", "energy_above_hull_meV_per_atom": 24, "magnetic_order": "none"}, "notes_on_the_results": {"notes": ["Another cut of this face gives 0.43 J/m²."]}, "run_times": {"this_property": ["The learned potential PET-OMat, first guess at the structure, which DFT may not use (9 atoms): 11 s on 4 vCPUs (Intel Xeon).", "The learned potential PET-OMat, screening and relaxations of candidate slabs, 3 runs (at most 112 atoms): from 32 s (1 face) to 2.5 min (12 faces) on 16 vCPUs (AMD EPYC), summing to 4.1 min.", "r²SCAN relaxation in a fixed cell, 4 runs (cell with vacuum): from 29 s (27 atoms, 32 k-points, 4 steps) to 3.5 min (54 atoms, 16 k-points, 5 steps) on 16 vCPUs (Intel Xeon), summing to 5.7 min.", "r²SCAN single point, 7 runs: from 42 s (9 atoms, 1,440 k-points) to 2.2 min (54 atoms, 36 k-points, cell with vacuum) on 16 vCPUs (Intel Xeon), summing to 8.4 min.", "r²SCAN single point (9 atoms, 900 k-points): 51 s on 4 vCPUs (Intel Xeon).", "Together these used 4.9 vCPU-hours.", "These runs were for 4 cuts of its faces together."]}}